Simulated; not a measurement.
{"subject": "A step of wet etching: the Si–Ge bond of SiHF₂–GeH₃, attacked in water by water, with 3 further water molecules", "context": "The cluster is a free molecule that stands for one site of SiGe, with no lattice to hold it. The etchant is met in rinses and every aqueous bath. Clusters and etchants are crossed systematically, so this needn't be a workable etch, and one step's rate isn't a film's etch rate.", "cluster_smiles": "F[SiH:1](F)[GeH3:2]", "etchant_smiles": "[OH2:3]", "numbered_atoms": "1 is the centre, 2 leaves it, and 3 or an atom like it attacks. Protons on N, O, S and halogens are free to move, so the names are of the starting forms.", "total_charge": 0, "method": {"search": "A learned potential (OrbMol-v2), with a correction for the solvent that we fitted to DFT, searched at random for the complexes, intermediates and saddles, with protons passing directly or by way of the other molecules. It kept only paths on which the named etchant breaks the named bond, though a water may bind the centre too, and which leave the cluster's other bonds whole. So an attack by another of the molecules, on another bond or on a capping group may be faster. Most of that search ran on a quicker network that we taught to copy the potential, which then refined the lowest. All structures are closed shells, so no path by way of radicals, or of the solid's own electrons and holes, was searched.", "structures_and_vibrations": "B3LYP-D4 in PySCF, in a C-PCM continuum of water with SMD's radii (but at least 2 Å for metals), then converged the lowest candidates, followed each saddle downhill to both its ends by relaxations in short steps, and gave the vibrations, by differences of its forces. Its basis is def2-SVP on H to F, and def2-TZVP on heavier atoms without the main groups' f functions, with diffuse functions on N, chalcogens and halogens. Every structure, vibration and energy here is from DFT or beyond. ", "energies": "Final energies are single points by PySCF, in the def2-TZVPD basis with density fitting, in SMD's continuum of water at 25 °C, with SMD18's radii for Br and I and at least 2 Å for each metal. Elements past Kr have def2's scalar-relativistic core potentials, and there is no other relativity, no spin–orbit coupling and no counterpoise correction. The second continuum is C-PCM, with 1.2 times the van der Waals radii (1.32 Å for H, and at least 2.4 Å for metals) and no surface tensions. The values in a vacuum are on the same structures. There most ions with two or more negative charges don't bind their last electrons, which only the basis holds in. CCSD(T) is a composite estimate of its basis limit in a vacuum, with ωB97M-V's solvation energy added: Hartree–Fock in quadruple zeta, MP2's correlation extrapolated from triple and quadruple zeta (both by PySCF), and Psi4's DLPNO-CCSD(T) less its local MP2 in triple zeta, with its normal cut-offs, but for a tight one on pairs and looser ones on triples. The bases are jun-cc-pV(n+d)Z for H, B to F and Al to Cl, cc-pwCVnZ for the d block, and aug-cc-pwCVnZ less its highest diffuse shell for the heavier p block, with core potentials from Cu on. The d block's outer cores and the heavier p block's d shells are correlated, and other cores are frozen. On 14 small reactions of ours, the local approximation was 0.014 eV (0.6% of their mean size) from canonical CCSD(T) on average, and at most 0.04 eV (3%), and bound every complex a little too weakly.", "charges_and_bond_orders": "Charges, Wiberg's bond orders (both in intrinsic atomic orbitals) and frontier levels are ωB97M-V's in SMD. Atoms are numbered by their lines in that point's own structure, and angles are in degrees.", "free_energies": "A free energy adds to each method's energy the zero-point and thermal terms of a rigid rotor and harmonic oscillator, with Grimme's free-rotor entropy for soft modes, at 1 mol/L. Each state is the lowest arrangement that was found for it, with no symmetry number or entropy of conformers, so values are for one bond. Changes of conformer and of hydrogen bonds, the moves of protons away from an intermediate's centre or within the reactants' and products' complexes, and a metal's uptake of water are all taken to be fast.", "barriers_and_rates": "The barrier is the largest rise in free energy along the path, from the separate reactants, their complex, or any intermediate that is reached before that rise's top. B3LYP-D4, with estimated thermal terms, judges which minima off the path are so reached. But where such a minimum seemed deep enough to raise the barrier, and its way in lay within about 30 kJ/mol of that top, ωB97M-V at 25 °C settles it for all methods. Every method's barrier is along the path that is lowest by ωB97M-V, which needn't be its own lowest. Rates are Eyring's, with no tunnelling or recrossing. The continuum is that of pure water at 25 °C at every temperature, which is a rough stand-in for a hot or concentrated bath, and its own entropy is counted in the energy. Bringing molecules together costs a gas's entropy here, so a barrier from the separate reactants probably grows too fast with temperature, by roughly 15 kJ/mol in 100 K, and these rates give no reliable activation energy."}, "known_errors": "These calculations missed their check against measurements, in every method. On 31 measured rates of molecules in water, ωB97M-V's barriers are 13 kJ/mol (17%) off on average, which is over a hundredfold in rate. It orders 49 of 53 clearly different pairs of molecules' rates rightly, but its differences are about as far off as the measured ones are large. Against 19 etch rates of Si, Ge and their compounds, each taken as one site's barrier, it's 27 kJ/mol (30%) off, and orders only 16 of 21 clear pairs rightly, so it doesn't predict selectivities. Its 22 activation energies are 30 kJ/mol (51%) too low on average. No molecule tested an oxidation, fluoride's attack on Si, or any bond of Si or Ge but Si–O, and nothing tested HfO₂, ZrO₂, a low-k film or any III–V compound but AlN. For bonds of Ge, ωB97M-V rightly makes SiGe slower than Si in TMAH, but with a barrier 40 kJ/mol (46%) too high. That of Ge in H₂O₂ is 57 (83%) too high, which wrongly makes it slower than Si there, though it really etches far faster. In our own tests, three new searches in place of the one, with an earlier and less thorough way of following them up, moved 102 barriers by 4 kJ/mol (6%) on average, 13 of them by over 10, and by at most 26. Converging and vibrating the structures again in a triple-zeta basis on every atom moved 21 smaller cases' barriers by 1.2 kJ/mol (1.4%) on average, and by at most 4. The forces leave out the grid's response. Adding it, on a finer grid, moved 34 structures' free energies by 0.3 kJ/mol on average (0.4% of a typical barrier), and by at most 3.", "separate_reactants": {"about": "The zero of every level is the cluster alone at 1 mol/L, and the etchant together with its waters at 13.8 mol/L, which is pure water's 55.3 shared among such clusters, each in the continuum.", "cluster": {"centre": "Si2", "centre's_charge": 1.38, "centre's_neighbours": [{"atoms": "Si2–Ge4", "group": "GeH₃, which leaves", "length_ang": 2.385, "bond_order": 0.95, "charge": 0.19}, {"atoms": "Si2–F1", "group": "F", "length_ang": 1.622, "bond_order": 0.63, "charge": -0.59, "hydrogen_bonds_accepted": 0, "angle_from_the_leaving_atom": 110}, {"atoms": "Si2–F3", "group": "F", "length_ang": 1.622, "bond_order": 0.63, "charge": -0.59, "hydrogen_bonds_accepted": 0, "angle_from_the_leaving_atom": 110}, {"atoms": "Si2–H5", "group": "H", "length_ang": 1.476, "bond_order": 0.88, "charge": -0.18, "angle_from_the_leaving_atom": 119}], "highest_filled_eV": -10.286, "lowest_empty_eV": 1.073}, "etchant_with_its_waters": {"molecules": "4 H₂O", "highest_filled_eV": -11.552}}, "mechanism": "associative: the centre takes a new group, and the bond breaks afterwards", "lowest_path_found": [{"point": "the reactants' complex", "molecules": "GeSiH₄F₂ + 4 H₂O", "free_energy_at_25_C_kJ_per_mol": {"ωB97M-V": 20.4, "PBE0-D3(BJ)": 22.6, "r²SCAN-D4": 20.0, "LC-ωPBE-D3(BJ)": 22.4, "CCSD(T)": 25.8, "ωB97M-V in C-PCM": 20.9}, "energy_without_thermal_terms_by_ωB97M-V_kJ_per_mol": -24.3, "centre": "Si2", "centre's_charge": 1.35, "centre's_neighbours": [{"atoms": "Si2–Ge4", "group": "GeH₃, which leaves", "length_ang": 2.383, "bond_order": 0.94, "charge": 0.19}, {"atoms": "Si2–F1", "group": "F", "length_ang": 1.643, "bond_order": 0.59, "charge": -0.61, "hydrogen_bonds_accepted": 0, "angle_from_the_leaving_atom": 105}, {"atoms": "Si2–F3", "group": "F", "length_ang": 1.625, "bond_order": 0.62, "charge": -0.59, "hydrogen_bonds_accepted": 0, "angle_from_the_leaving_atom": 113}, {"atoms": "Si2–H9", "group": "H", "length_ang": 1.471, "bond_order": 0.88, "charge": -0.18, "angle_from_the_leaving_atom": 123}]}, {"point": "saddle 1", "what": "Between the two ends of its descents, Si2–O8 forms, H15 moves from O6 to O7 and H20 moves from O8 to O6.", "unstable_mode_per_cm": "514i", "that_mode_mostly_changes": ["O6–H15", "O7–H15"], "free_energy_at_25_C_kJ_per_mol": {"ωB97M-V": 49.3, "PBE0-D3(BJ)": 43.2, "r²SCAN-D4": 35.2, "LC-ωPBE-D3(BJ)": 44.9, "CCSD(T)": 63.9, "ωB97M-V in C-PCM": 58.5}, "energy_without_thermal_terms_by_ωB97M-V_kJ_per_mol": 3.0, "centre": "Si2", "centre's_charge": 1.37, "centre's_neighbours": [{"atoms": "Si2–Ge4", "group": "GeH₃, which leaves", "length_ang": 2.405, "bond_order": 0.89, "charge": 0.11}, {"atoms": "Si2–F1", "group": "F", "length_ang": 1.663, "bond_order": 0.57, "charge": -0.61, "hydrogen_bonds_accepted": 0, "angle_from_the_leaving_atom": 118}, {"atoms": "Si2–F3", "group": "F", "length_ang": 1.744, "bond_order": 0.46, "charge": -0.67, "hydrogen_bonds_accepted": 0, "angle_from_the_leaving_atom": 89}, {"atoms": "Si2–O8", "group": "OH", "length_ang": 1.819, "bond_order": 0.5, "charge": -0.85, "hydrogen_bonds_accepted": 2, "angle_from_the_leaving_atom": 90}, {"atoms": "Si2–H9", "group": "H", "length_ang": 1.486, "bond_order": 0.85, "charge": -0.23, "angle_from_the_leaving_atom": 127}], "other_changing_bonds": [{"atoms": "O6–H15", "length_ang": 1.24, "bond_order": 0.39}, {"atoms": "O7–H15", "length_ang": 1.181, "bond_order": 0.45}, {"atoms": "O8–H20", "length_ang": 1.59, "bond_order": 0.16}], "other_imaginary_modes_counted_as_real_per_cm": ["14i"]}, {"point": "intermediate 1", "what": "an adduct", "molecules": "GeSiH₅OF₂⁻ + H₃O⁺ + 2 H₂O", "free_energy_at_25_C_kJ_per_mol": {"ωB97M-V": 26.7, "PBE0-D3(BJ)": 23.6, "r²SCAN-D4": 19.0, "LC-ωPBE-D3(BJ)": 24.2, "CCSD(T)": 39.1, "ωB97M-V in C-PCM": 37.0}, "energy_without_thermal_terms_by_ωB97M-V_kJ_per_mol": -26.8, "centre": "Si2", "centre's_charge": 1.36, "centre's_neighbours": [{"atoms": "Si2–Ge4", "group": "GeH₃, which leaves", "length_ang": 2.4, "bond_order": 0.89, "charge": 0.12}, {"atoms": "Si2–F1", "group": "F", "length_ang": 1.772, "bond_order": 0.42, "charge": -0.64, "hydrogen_bonds_accepted": 1, "angle_from_the_leaving_atom": 91}, {"atoms": "Si2–F3", "group": "F", "length_ang": 1.747, "bond_order": 0.46, "charge": -0.67, "hydrogen_bonds_accepted": 0, "angle_from_the_leaving_atom": 90}, {"atoms": "Si2–O8", "group": "OH", "length_ang": 1.713, "bond_order": 0.65, "charge": -0.85, "hydrogen_bonds_accepted": 1, "angle_from_the_leaving_atom": 117}, {"atoms": "Si2–H9", "group": "H", "length_ang": 1.483, "bond_order": 0.86, "charge": -0.22, "angle_from_the_leaving_atom": 125}]}, {"point": "saddle 2", "what": "Between the two ends of its descents, Si2–Ge4 breaks, H16 moves from O6 to O8 and H19 moves from O8 to Ge4.", "unstable_mode_per_cm": "91i", "that_mode_mostly_changes": ["Si2–Ge4", "Ge4–H19"], "free_energy_at_25_C_kJ_per_mol": {"ωB97M-V": 63.1, "PBE0-D3(BJ)": 65.1, "r²SCAN-D4": 57.1, "LC-ωPBE-D3(BJ)": 82.1, "CCSD(T)": 71.3, "ωB97M-V in C-PCM": 71.3}, "energy_without_thermal_terms_by_ωB97M-V_kJ_per_mol": 26.6, "centre": "Si2", "centre's_charge": 1.74, "centre's_neighbours": [{"atoms": "Si2–Ge4", "group": "GeH₃, which leaves", "length_ang": 3.285, "bond_order": 0.19, "charge": -0.38}, {"atoms": "Si2–F1", "group": "F", "length_ang": 1.628, "bond_order": 0.59, "charge": -0.58, "hydrogen_bonds_accepted": 1, "angle_from_the_leaving_atom": 177}, {"atoms": "Si2–F3", "group": "F", "length_ang": 1.606, "bond_order": 0.63, "charge": -0.58, "hydrogen_bonds_accepted": 0, "angle_from_the_leaving_atom": 82}, {"atoms": "Si2–O8", "group": "OH", "length_ang": 1.641, "bond_order": 0.74, "charge": -0.87, "hydrogen_bonds_accepted": 1, "angle_from_the_leaving_atom": 78}, {"atoms": "Si2–H9", "group": "H", "length_ang": 1.457, "bond_order": 0.86, "charge": -0.18, "angle_from_the_leaving_atom": 74}], "other_changing_bonds": [{"atoms": "Ge4–H19", "length_ang": 2.636, "bond_order": 0.05}], "other_imaginary_modes_counted_as_real_per_cm": ["24i"]}, {"point": "the products' complex", "molecules": "SiH₂OF₂ + GeH₄ + 3 H₂O", "free_energy_at_25_C_kJ_per_mol": {"ωB97M-V": -89.6, "PBE0-D3(BJ)": -77.8, "r²SCAN-D4": -91.1, "LC-ωPBE-D3(BJ)": -84.5, "CCSD(T)": -84.6, "ωB97M-V in C-PCM": -87.3}, "energy_without_thermal_terms_by_ωB97M-V_kJ_per_mol": -124.7, "centre": "Si2", "centre's_charge": 1.8, "centre's_neighbours": [{"atoms": "Si2–Ge4", "group": "GeH₄, which leaves", "length_ang": 4.206, "bond_order": 0, "charge": 0.38}, {"atoms": "Si2–F1", "group": "F", "length_ang": 1.61, "bond_order": 0.63, "charge": -0.58, "hydrogen_bonds_accepted": 0}, {"atoms": "Si2–F3", "group": "F", "length_ang": 1.608, "bond_order": 0.63, "charge": -0.58, "hydrogen_bonds_accepted": 0}, {"atoms": "Si2–O6", "group": "OH", "length_ang": 1.6, "bond_order": 0.84, "charge": -0.92, "hydrogen_bonds_accepted": 1}, {"atoms": "Si2–H9", "group": "H", "length_ang": 1.458, "bond_order": 0.86, "charge": -0.2}]}], "barrier": {"at_25_C_kJ_per_mol": {"ωB97M-V": 63.1, "PBE0-D3(BJ)": 65.1, "r²SCAN-D4": 57.1, "LC-ωPBE-D3(BJ)": 82.1, "CCSD(T)": 71.3, "ωB97M-V in C-PCM": 71.3}, "range_over_the_methods_kJ_per_mol": 25.0, "that_range_as_percent_of_ωB97M-V's_barrier": 40, "by_ωB97M-V_it_runs": "from the separate reactants to saddle 2", "its_parts_by_ωB97M-V_kJ_per_mol": {"energy_in_a_vacuum": 131.9, "the_continuum": -105.2, "zero_point_energy": -1.5, "thermal_enthalpy": 1.9, "minus_T_times_entropy": 36.0}, "the_same_rise_by_the_structures'_B3LYP-D4_kJ_per_mol": 75.1}, "rates": [{"celsius": 25, "barrier_by_ωB97M-V_kJ_per_mol": 63.1, "log10_of_the_rate_per_second_in_pure_water": {"ωB97M-V": 1.7, "PBE0-D3(BJ)": 1.4, "r²SCAN-D4": 2.8, "LC-ωPBE-D3(BJ)": -1.6, "CCSD(T)": 0.3, "ωB97M-V in C-PCM": 0.3}}, {"celsius": 80, "barrier_by_ωB97M-V_kJ_per_mol": 71.0, "log10_of_the_rate_per_second_in_pure_water": {"ωB97M-V": 2.4, "PBE0-D3(BJ)": 2.1, "r²SCAN-D4": 3.3, "LC-ωPBE-D3(BJ)": -0.4, "CCSD(T)": 1.2, "ωB97M-V in C-PCM": 1.1}}, {"celsius": 160, "barrier_by_ωB97M-V_kJ_per_mol": 82.7, "log10_of_the_rate_per_second_in_pure_water": {"ωB97M-V": 3.0, "PBE0-D3(BJ)": 2.7, "r²SCAN-D4": 3.7, "LC-ωPBE-D3(BJ)": 0.7, "CCSD(T)": 2.0, "ωB97M-V in C-PCM": 2.0}}], "another_path": {"mechanism": "associative: the centre takes a new group, and the bond breaks afterwards", "points": ["the reactants' complex", "saddle 1", "intermediate 1", {"point": "saddle 3", "what": "Between the two ends of its descents, Si2–Ge4 breaks.", "unstable_mode_per_cm": "116i", "that_mode_mostly_changes": ["Si2–Ge4"], "free_energy_at_25_C_kJ_per_mol": {"ωB97M-V": 66.4, "PBE0-D3(BJ)": 63.8, "r²SCAN-D4": 53.9, "LC-ωPBE-D3(BJ)": 79.9, "CCSD(T)": 79.1, "ωB97M-V in C-PCM": 76.4}, "energy_without_thermal_terms_by_ωB97M-V_kJ_per_mol": 24.0, "centre": "Si2", "centre's_charge": 1.67, "centre's_neighbours": [{"atoms": "Si2–Ge4", "group": "GeH₃, which leaves", "length_ang": 3.018, "bond_order": 0.32, "charge": -0.31}, {"atoms": "Si2–F1", "group": "F", "length_ang": 1.64, "bond_order": 0.57, "charge": -0.61, "hydrogen_bonds_accepted": 0, "angle_from_the_leaving_atom": 173}, {"atoms": "Si2–F3", "group": "F", "length_ang": 1.618, "bond_order": 0.61, "charge": -0.58, "hydrogen_bonds_accepted": 0, "angle_from_the_leaving_atom": 86}, {"atoms": "Si2–O6", "group": "OH", "length_ang": 1.65, "bond_order": 0.73, "charge": -0.87, "hydrogen_bonds_accepted": 1, "angle_from_the_leaving_atom": 87}, {"atoms": "Si2–H9", "group": "H", "length_ang": 1.464, "bond_order": 0.84, "charge": -0.19, "angle_from_the_leaving_atom": 73}]}, {"point": "intermediate 2", "what": "an intermediate with the bond broken and a new group on the centre", "molecules": "SiH₂OF₂ + GeH₃⁻ + H₃O⁺ + 2 H₂O", "free_energy_at_25_C_kJ_per_mol": {"ωB97M-V": 44.3, "PBE0-D3(BJ)": 39.9, "r²SCAN-D4": 28.5, "LC-ωPBE-D3(BJ)": 59.9, "CCSD(T)": 51.6, "ωB97M-V in C-PCM": 52.4}, "energy_without_thermal_terms_by_ωB97M-V_kJ_per_mol": 12.5, "centre": "Si2", "centre's_charge": 1.8, "centre's_neighbours": [{"atoms": "Si2–Ge4", "group": "GeH₃, which leaves", "length_ang": 4.233, "bond_order": 0, "charge": -0.27}, {"atoms": "Si2–F1", "group": "F", "length_ang": 1.616, "bond_order": 0.61, "charge": -0.58, "hydrogen_bonds_accepted": 1, "angle_from_the_leaving_atom": 103}, {"atoms": "Si2–F3", "group": "F", "length_ang": 1.606, "bond_order": 0.64, "charge": -0.58, "hydrogen_bonds_accepted": 0, "angle_from_the_leaving_atom": 76}, {"atoms": "Si2–O5", "group": "OH", "length_ang": 1.607, "bond_order": 0.83, "charge": -0.91, "hydrogen_bonds_accepted": 1, "angle_from_the_leaving_atom": 39}, {"atoms": "Si2–H9", "group": "H", "length_ang": 1.46, "bond_order": 0.87, "charge": -0.19, "angle_from_the_leaving_atom": 146}], "imaginary_modes_counted_as_real_per_cm": ["3i"]}, {"point": "saddle 4", "what": "Between the two ends of its descents, H13 moves from O7 to O5, H15 moves from O5 to O6 and H16 moves from O6 to Ge4.", "unstable_mode_per_cm": "890i", "that_mode_mostly_changes": ["O6–H16", "Ge4–H16"], "free_energy_at_25_C_kJ_per_mol": {"ωB97M-V": 51.6, "PBE0-D3(BJ)": 44.8, "r²SCAN-D4": 29.7, "LC-ωPBE-D3(BJ)": 63.7, "CCSD(T)": 61.8, "ωB97M-V in C-PCM": 63.3}, "energy_without_thermal_terms_by_ωB97M-V_kJ_per_mol": 19.5, "centre": "Si2", "centre's_charge": 1.77, "centre's_neighbours": [{"atoms": "Si2–Ge4", "group": "GeH₃, which leaves", "length_ang": 4.156, "bond_order": 0, "charge": -0.17}, {"atoms": "Si2–F1", "group": "F", "length_ang": 1.612, "bond_order": 0.62, "charge": -0.59, "hydrogen_bonds_accepted": 0, "angle_from_the_leaving_atom": 88}, {"atoms": "Si2–F3", "group": "F", "length_ang": 1.626, "bond_order": 0.6, "charge": -0.58, "hydrogen_bonds_accepted": 1, "angle_from_the_leaving_atom": 88}, {"atoms": "Si2–O6", "group": "OH", "length_ang": 1.592, "bond_order": 0.9, "charge": -0.96, "hydrogen_bonds_accepted": 1, "angle_from_the_leaving_atom": 39}, {"atoms": "Si2–H9", "group": "H", "length_ang": 1.463, "bond_order": 0.86, "charge": -0.2, "angle_from_the_leaving_atom": 155}], "other_changing_bonds": [{"atoms": "Ge4–H16", "length_ang": 1.912, "bond_order": 0.47}, {"atoms": "O5–H13", "length_ang": 1.437, "bond_order": 0.24}, {"atoms": "O6–H16", "length_ang": 1.185, "bond_order": 0.44}, {"atoms": "O7–H13", "length_ang": 1.062, "bond_order": 0.59}]}, "the products' complex"], "barrier_at_25_C_kJ_per_mol": {"ωB97M-V": 66.4, "PBE0-D3(BJ)": 63.8, "r²SCAN-D4": 53.9, "LC-ωPBE-D3(BJ)": 79.9, "CCSD(T)": 79.1, "ωB97M-V in C-PCM": 76.4}}, "other_minima": [{"point": "intermediate 3", "what": "an adduct", "molecules": "GeSiH₆OF₂ + 3 H₂O", "free_energy_at_25_C_kJ_per_mol": {"ωB97M-V": 17.7, "PBE0-D3(BJ)": 18.6, "r²SCAN-D4": 16.5, "LC-ωPBE-D3(BJ)": 17.2, "CCSD(T)": 24.8, "ωB97M-V in C-PCM": 21.1}, "energy_without_thermal_terms_by_ωB97M-V_kJ_per_mol": -31.5, "centre": "Si2", "centre's_charge": 1.35, "centre's_neighbours": [{"atoms": "Si2–Ge4", "group": "GeH₃, which leaves", "length_ang": 2.393, "bond_order": 0.92, "charge": 0.14}, {"atoms": "Si2–F1", "group": "F", "length_ang": 1.694, "bond_order": 0.51, "charge": -0.65, "hydrogen_bonds_accepted": 0, "angle_from_the_leaving_atom": 97}, {"atoms": "Si2–F3", "group": "F", "length_ang": 1.643, "bond_order": 0.59, "charge": -0.6, "hydrogen_bonds_accepted": 0, "angle_from_the_leaving_atom": 116}, {"atoms": "Si2–O8", "group": "OH₂", "length_ang": 2.024, "bond_order": 0.33, "charge": -0.73, "hydrogen_bonds_accepted": 0, "angle_from_the_leaving_atom": 89}, {"atoms": "Si2–H9", "group": "H", "length_ang": 1.475, "bond_order": 0.87, "charge": -0.21, "angle_from_the_leaving_atom": 125}]}], "net_reaction": {"about": "That bond's reaction with the neutral reagent, between separate molecules in the continuum with no explicit water, each at 1 mol/L but for water, which is pure. Against eight measured equilibria, ωB97M-V's net reactions are 28 kJ/mol (109%) too favourable for the four in which HF replaces a borate's OH, and 6 (47%) off on average for the rest.", "smiles": "F[SiH](F)[GeH3] + O >> O[SiH](F)F + [GeH4]", "free_energy_at_25_C_kJ_per_mol": {"ωB97M-V": -117.0, "PBE0-D3(BJ)": -102.4, "r²SCAN-D4": -115.8, "LC-ωPBE-D3(BJ)": -108.4, "CCSD(T)": -115.3, "ωB97M-V in C-PCM": -123.8}, "energy_without_thermal_terms_by_ωB97M-V_kJ_per_mol": -101.5}, "other_saddles_or_held_points": {"about": "These are the structures' own B3LYP-D4 energies, with no thermal terms, above the reactants' complex. None is on the paths above.", "list": [{"between": ["the reactants' complex", "intermediate 3"], "is_a_saddle": false, "energy_kJ_per_mol": 11.4, "changing_bonds_ang": ["Si–O 3.37"]}, {"between": ["intermediate 3", "intermediate 2"], "is_a_saddle": true, "energy_kJ_per_mol": 69.0, "changing_bonds_ang": ["Si–Ge 3.40", "O–H 1.03", "O–H 1.53"]}]}, "starts_in_the_search": 8094, "series": ["Si–GeH₃, with H or F on the centre, in which what changes is the number of F groups on the centre", "SiHF₂–GeH₃ with each etchant"], "structures_ang": {"the separate cluster": ["F -2.198 0.396 0.421", "Si -0.675 0.909 0.205", "F -0.264 1.556 1.635", "Ge 0.748 -0.937 -0.296", "H -0.744 2.029 -0.755", "H 2.191 -0.422 -0.421", "H 0.292 -1.558 -1.626", "H 0.650 -1.973 0.837"], "the reactants' complex": ["F 3.027 -2.226 -0.068", "Si 1.942 -1.035 0.252", "F 0.977 -1.173 -1.047", "Ge 0.867 -1.689 2.276", "O -2.257 0.185 0.403", "O 0.323 0.950 0.577", "O -2.151 0.675 -2.293", "O 0.219 2.040 -1.953", "H 2.770 0.177 0.150", "H 1.081 -0.603 3.345", "H -0.642 -1.863 2.027", "H 1.448 -3.021 2.790", "H -2.303 -0.772 0.551", "H -2.321 0.303 -0.578", "H -0.635 0.682 0.622", "H 0.484 1.507 1.353", "H -2.828 1.282 -2.626", "H -1.314 1.202 -2.274", "H 0.364 1.708 -1.035", "H 0.949 1.670 -2.473"], "saddle 1": ["F -0.170 3.004 0.640", "Si -1.294 1.862 0.198", "F -2.182 3.087 -0.671", "Ge -0.982 0.690 -1.879", "O 2.242 0.196 0.384", "O -0.577 -1.985 0.648", "O 1.731 -2.302 0.004", "O -0.359 0.572 1.075", "H -2.429 1.726 1.149", "H 0.218 -0.285 -1.920", "H -2.233 -0.162 -2.220", "H -0.804 1.666 -3.069", "H 1.316 0.426 0.670", "H 2.808 0.404 1.144", "H 0.591 -2.222 0.304", "H -1.176 -2.147 -0.100", "H 2.072 -1.350 0.156", "H 2.190 -2.879 0.637", "H -0.380 0.680 2.040", "H -0.583 -0.980 0.814"], "intermediate 1": ["F 0.644 -1.964 -0.629", "Si -1.007 -1.432 -0.988", "F -2.652 -0.935 -1.301", "Ge -0.193 0.492 -2.171", "O -0.011 2.602 1.184", "O 2.473 -0.671 0.837", "O 0.385 0.196 2.031", "O -1.257 -1.262 0.698", "H -1.271 -2.754 -1.607", "H -0.822 1.795 -1.604", "H -0.586 0.474 -3.670", "H 1.341 0.694 -2.120", "H -0.712 3.070 1.666", "H 0.219 1.156 1.720", "H 1.937 -1.230 0.227", "H 3.016 -1.289 1.351", "H -0.302 -0.394 1.547", "H 1.293 -0.099 1.646", "H -2.165 -0.998 0.916", "H -0.328 2.548 0.266"], "saddle 2": ["F -0.719 0.287 2.048", "Si -1.475 -0.459 0.813", "F -2.769 0.476 0.638", "Ge -2.847 -2.088 -1.688", "O 3.879 0.169 -0.178", "O 1.659 1.440 -0.346", "O 1.145 2.492 1.926", "O -0.356 -0.263 -0.370", "H -1.799 -1.779 1.335", "H -4.308 -2.269 -1.070", "H -2.559 -3.650 -1.851", "H -3.342 -1.860 -3.188", "H 4.255 -0.027 -1.052", "H 3.772 -0.698 0.249", "H 1.498 1.921 0.552", "H 0.910 0.775 -0.432", "H 0.415 1.919 2.223", "H 0.766 3.385 1.876", "H -0.668 -0.686 -1.202", "H 2.541 0.917 -0.284"], "the products' complex": ["F -4.041 -0.111 -0.715", "Si -2.603 -0.631 -0.215", "F -2.079 -1.522 -1.446", "Ge 1.394 -1.930 -0.031", "O 0.306 0.950 2.107", "O -1.616 0.594 0.079", "O -0.127 1.902 -1.545", "O 1.992 1.922 0.153", "H -2.804 -1.475 0.957", "H 0.137 -2.090 0.841", "H 1.082 -1.011 -1.223", "H 1.831 -3.313 -0.548", "H 1.478 1.551 0.913", "H 0.596 0.082 2.428", "H -0.433 0.752 1.492", "H 2.526 -1.318 0.811", "H 0.083 1.394 -2.345", "H -1.069 1.100 -0.624", "H 2.632 1.229 -0.073", "H 0.716 1.925 -1.018"], "saddle 3": ["F 1.529 0.304 -2.631", "Si 0.135 -0.087 -1.862", "F 0.676 -1.407 -1.100", "Ge -2.585 -0.815 -0.774", "O 2.090 -0.271 1.804", "O 0.032 1.283 -0.948", "O -0.314 -1.037 1.847", "O 2.214 1.906 0.583", "H -0.739 -0.339 -3.009", "H -3.557 0.162 -1.559", "H -3.522 -1.086 0.478", "H -2.917 -2.137 -1.584", "H 2.606 -0.926 1.300", "H 1.091 -0.577 1.801", "H 1.424 1.850 -0.007", "H -0.746 1.316 -0.367", "H -0.824 -0.589 2.541", "H -0.817 -0.876 1.014", "H 2.059 2.665 1.168", "H 2.165 0.660 1.305"], "intermediate 2": ["F 2.312 -0.807 1.532", "Si 1.702 -1.982 0.607", "F 1.106 -3.039 1.659", "Ge -2.442 -1.120 0.641", "O 0.535 -1.404 -0.335", "O 0.704 1.034 -1.364", "O 2.175 2.027 0.490", "O -1.646 2.008 -1.184", "H 2.808 -2.592 -0.126", "H -3.636 -2.061 0.186", "H -3.160 0.255 0.250", "H -2.813 -1.061 2.183", "H 0.638 0.075 -1.070", "H -0.490 -1.351 0.011", "H -2.192 1.364 -0.685", "H 1.296 1.490 -0.658", "H -0.249 1.435 -1.307", "H 2.407 1.258 1.040", "H -2.081 2.093 -2.048", "H 3.025 2.378 0.176"], "saddle 4": ["F 0.260 3.580 0.565", "Si 1.174 2.357 0.046", "F 0.558 2.058 -1.428", "Ge -1.695 -0.222 1.592", "O 2.093 -1.320 0.253", "O 1.046 1.080 0.987", "O 0.008 -2.198 -0.807", "O -1.055 -0.258 -2.073", "H 2.536 2.854 -0.148", "H -2.866 0.149 0.595", "H -2.495 -0.185 2.952", "H -1.706 -1.797 1.360", "H 0.918 -1.846 -0.387", "H 2.814 -1.187 -0.384", "H 1.821 -0.412 0.549", "H -0.010 0.623 1.272", "H -0.410 -1.413 -1.343", "H -0.597 -2.343 -0.048", "H -0.510 0.542 -1.950", "H -1.884 -0.062 -1.604"], "intermediate 3": ["F -1.543 3.356 1.155", "Si -1.360 1.706 0.817", "F -1.497 1.277 2.398", "Ge 0.869 1.848 -0.039", "O 0.831 -1.657 1.405", "O 1.301 -2.125 -1.330", "O -1.149 -1.110 -2.008", "O -1.329 -0.295 0.512", "H -2.577 1.626 -0.013", "H 1.841 1.007 0.819", "H 0.939 1.292 -1.477", "H 1.400 3.298 -0.065", "H 0.724 -2.413 2.004", "H -1.053 -0.357 -2.612", "H 2.039 -1.564 -1.614", "H 1.234 -1.981 -0.359", "H -1.338 -0.566 -0.456", "H -0.232 -1.469 -1.893", "H -0.576 -0.801 0.918", "H 1.475 -1.072 1.837"]}, "run_times": ["search by a learned potential (OrbMol-v2) plus a model of solvation, 2 runs (12 to 20 atoms): 287 to 1,090 s each on 16 vCPUs (AMD EPYC).", "convergence of saddles, with the descents to their ends, by B3LYP-D4 in C-PCM water, in PySCF, 6 runs (20 atoms): 211 to 627 s each on 8 vCPUs (AMD EPYC, Intel Xeon).", "relaxation of the lowest candidates by B3LYP-D4 in C-PCM water, in PySCF, 5 runs (20 atoms): 248 to 436 s each on 8 vCPUs (AMD EPYC, Intel Xeon).", "vibrations by B3LYP-D4 in C-PCM water, in PySCF, 9 runs (20 atoms): 312 to 416 s each on 16 vCPUs (AMD EPYC, Intel Xeon).", "search by a learned potential (OrbMol-v2) plus a model of solvation, 4 runs (3 to 8 atoms): 10 to 119 s each on 4 vCPUs (AMD EPYC).", "relaxation of the lowest candidates by B3LYP-D4 in C-PCM water, in PySCF, 5 runs (3 to 12 atoms): 17 to 133 s each on 4 vCPUs (AMD EPYC).", "vibrations by B3LYP-D4 in C-PCM water, in PySCF, 5 runs (3 to 12 atoms): 7 to 235 s each on 4 vCPUs (AMD EPYC, Intel Xeon).", "def2-TZVPD single points in PySCF, in four functionals in SMD water, and in ωB97M-V also in C-PCM and a vacuum, 14 runs (3 to 20 atoms): 18 to 467 s each on 4 vCPUs (AMD EPYC, Intel Xeon)."]}